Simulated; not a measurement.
{"formula": "BaPd2Zn", "space_group": "Pmmn", "property": "relaxed structure and formation energy", "method": {"name": "r²SCAN", "program": "dft", "known_error": "On alloys and other crystals with few anions or none in our tests, it missed measured formation enthalpies by 0.05 eV per atom and volumes by 1.5% on average. Its competing phases and elements may have used any of our builds. Put on one zero, their energies agreed within 0.13 meV per atom in nine of ten, but about one magnetic run in fifty ended in another state."}, "notes": ["A learned potential took the relaxation's first steps, and DFT finished it. No distortion of lower symmetry was looked for, except any that an order of spins or orbitals brings, so the crystal may be unstable against one.", "The hull is built from a list of measured and predicted phases of these elements, in the same method. Most of those were relaxed by a learned potential and then loosely by DFT, which in a few left the potential's cell as it was.", "In our tests the cohesive energies of 22 transition metals missed by 0.4 eV per atom on average, and a compound carries its elements' errors in proportion.", "The states at the Fermi level are averaged over about 0.1 eV.", "The formation energy is relative to bcc Ba, fcc Pd (ferromagnetic in r²SCAN, unlike the real metal; the moments lower that metal by about 10 meV per Pd atom) and hcp Zn."], "caution": "Some of these results are doubtful; see the notes after them.", "structure": {"origin_choice": 2, "cell": {"a": 4.379, "b": 7.118, "c": 6.023}, "sites": [["Ba", "2a", 0.25, 0.25, 0.136], ["Pd", "4e", 0.25, 0.0563, 0.6226], ["Zn", "2b", 0.25, 0.75, 0.3817]], "relaxed_in": "r²SCAN", "before_relaxation": {"source": "a calculated one from the Alexandria database", "space_group": "Pmmn", "origin_choice": 2, "cell": {"a": 4.428, "b": 7.187, "c": 6.072}, "sites": [["Ba", "2a", 0.25, 0.25, 0.1353], ["Pd", "4e", 0.25, 0.0553, 0.6242], ["Zn", "2b", 0.25, 0.75, 0.3787]]}}, "values": {"formation_energy_eV_per_atom": -0.597, "energy_above_hull_meV_per_atom": 43, "cohesive_energy_eV_per_atom": 3.52, "band_gap_eV": 0.0, "states_at_fermi_level_per_eV_per_atom": 0.39, "unenhanced_sommerfeld_coefficient_mJ_per_K2_per_mol_of_atoms": 0.92, "density_g_per_cm3": 7.35, "volume_Å3_per_atom": 23.47, "magnetic_order": "none", "dimensions_of_bonding": 3, "is_polar": false, "nearest_neighbours_Å": {"Pd–Zn": 2.59, "Ba–Pd": 3.24}, "neighbours": {"Ba": "8 Pd (2 at 3.24, 2 at 3.39 and 4 at 3.41 Å) and 6 Zn (2 at 3.64, 2 at 3.81 and 2 at 3.85 Å)", "Pd": "3 Zn (2 at 2.59 and 1 at 2.62 Å), 3 Pd at 2.76 Å and 4 Ba (1 at 3.24, 1 at 3.39 and 2 at 3.41 Å)", "Zn": "6 Pd (4 at 2.59 and 2 at 2.62 Å) and 6 Ba (2 at 3.64, 2 at 3.81 and 2 at 3.85 Å)"}, "lowest_mixture_of_other_formulas": [{"formula": "BaPd3Zn2", "space_group": "P6/mmm", "share_of_atoms": 0.75, "formation_energy_eV_per_atom": -0.656, "structure_is_from": "Alexandria"}, {"formula": "BaPd", "space_group": "P6_3/mmc", "share_of_atoms": 0.25, "formation_energy_eV_per_atom": -0.589, "structure_is_from": "the Materials Project"}], "energy_above_that_mixture_meV_per_atom": 43}, "notes_on_the_results": {"notes": ["Another structure of this formula, one from OQMD in space group R-3m, lies 5 meV per atom below the crystal, which counts as a tie, and has nearly the same volume.", "No lower state came from starting with parallel spins."]}, "run_times": {"relaxation_and_ground_state": ["The learned potential PET-MAD, first guess at the structure, which DFT may not use (8 atoms): 10 s on 4 vCPUs (Intel Xeon).", "r²SCAN single point, 5 runs (8 atoms): from 12 s (48 k-points, spin-polarised) to 35 s (200 k-points, spin-polarised, light settings) on 4 vCPUs (Intel Xeon), summing to 2.0 min.", "r²SCAN relaxation, 2 runs (8 atoms, 5 steps): 11 s (210 k-points) and 12 s (480 k-points) on 16 vCPUs.", "r²SCAN single point with band energies (8 atoms, 240 k-points, bands at 212 k-points): 11 s on 16 vCPUs (Intel Xeon).", "Together these used 18 vCPU-minutes."]}}